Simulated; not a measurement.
{"formula": "BaLaAgTe3", "space_group": "P2_1/m", "property": "band gap", "method": {"name": "HSE06, without phonons or spin–orbit coupling, but for the values that name the coupling", "program": "dft", "known_error": "In our tests on 80 compounds of Cu or Ag, HSE06 missed the measured gap by 0.35 eV on average, and was usually too narrow."}, "notes": ["The change that spin–orbit coupling makes to the gap is from HSE06 made self-consistent with it.", "Coordinates of k are in the reciprocal axes of the conventional cell."], "structure": {"cell": {"a": 9.492, "b": 4.59, "c": 10.099, "beta": 103.83}, "sites": [["Ag", "2e", 0.0801, 0.25, 0.0812], ["Ba", "2e", 0.1893, 0.25, 0.7418], ["La", "2e", 0.6763, 0.25, 0.6649], ["Te", "2e", 0.0978, 0.25, 0.3683], ["Te", "2e", 0.5616, 0.25, 0.3337], ["Te", "2e", 0.766, 0.25, 0.9876]], "relaxed_in": "r²SCAN+rVV10", "starting_structure": "a calculated one from the Alexandria database"}, "values": {"band_gap_eV": 1.35, "gap_type": "indirect", "valence_top_at": "Γ", "conduction_bottom_at": "zone-boundary point k = (0, 0, 0.5)", "least_direct_gap_eV": 1.38, "least_direct_gap_at": "Γ", "band_gap_with_spin_orbit_eV": 1.18, "least_direct_gap_with_spin_orbit_eV": 1.21}, "ground_state": {"method": "r²SCAN+rVV10", "program": "dft", "energy_above_hull_meV_per_atom": 24, "band_gap_eV": 1.02, "band_gap_with_spin_orbit_eV": 0.9, "magnetic_order": "none"}, "notes_on_the_results": {"notes": ["The remaining notes are on the crystal's structure and ground state.", "The crystal lies 24 meV per atom above another structure of this formula, one built by analogy with a form of BaYAgTe₃, in space group Cmcm."]}, "run_times": {"this_property": ["HSE06 single point with band energies (12 atoms, 48 k-points, bands at 2 k-points): 30 s on 32 vCPUs (AMD EPYC).", "HSE06 single point with band energies (12 atoms, 12 k-points, bands at 1 k-point): 19 s on 16 vCPUs (AMD EPYC).", "HSE06+SOC single point with band energies (12 atoms, 12 k-points, bands at 1 k-point): 61 s on 32 vCPUs (AMD EPYC).", "Together these used 54 vCPU-minutes."]}}